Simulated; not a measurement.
{"material": "amorphous Sb₅₉Sn₆Se₃₅", "family": "selector and phase-change alloys", "design": {"base": "Sb", "second": "Sn", "second_percent": 6, "third": "Se", "third_percent": 35, "fourth": null, "fourth_percent": 0}, "nominal_atomic_percent": {"Sb": 59.0, "Se": 35.0, "Sn": 6.0}, "method": "One cell of this glass, which learned potentials quenched from the melt and DFT then relaxed. One cell's values scatter about the glass's. The melts were cooled under a load, which was chosen to bring six trial glasses near their measured densities. So fast a quench leaves more disorder than a real glass has, and the composition may really crystallise or unmix. The cells were relaxed in r²SCAN+rVV10 at one k-point, without spin, first by VASP and then more tightly by our DFT code, which moved this cell's atoms by up to 0.22 Å. The density, the neighbours, the spectrum and HSE06's levels are our DFT code's, of the cells as it left them. The moduli, the formation energy and any dielectric constant are VASP's, of the cells as VASP had left them. A cell counts as relaxed if no force is over 0.15 eV/Å. A learned potential proposes how the ions follow a strain or a field, and directions in which it slides are pinned. That can leave one cell's modulus a fifth too high. The moduli are Voigt's averages, an upper bound. Neighbours are counted within 0.4 Å of the sum of their covalent radii but not across four-membered rings, and their means are over the atoms. The mean bond length averages each kind of bond's median. The formation energy is from the elements' crystals and molecules, whose runs had their own cutoff and k-meshes, with no correction. The electrons' responses are plain r²SCAN's. The spectrum is our DFT code's, of independent electrons on a 2×2×2 mesh, with the empty bands raised by HSE06's shift. Tauc's line is fitted where α is 100,000 to 400,000 per cm. The index is at 1550 nm, from that spectrum alone. The index leaves out the defects' absorption, below the Tauc gap or under 0.25 eV in r²SCAN. A nearly gapless cell's index can be a fifth from the others'. In plain r²SCAN this cell's gap is 0.47 eV at Γ, but 0.18 eV on the spectrum's mesh, so a gap at Γ overstates its band gap.", "check_against_measurements": {"summary": "Against measurements on chalcogenide films and glasses, this method's mean error, and its root-mean-square error in a change, were: density 3% low and 4% (32 cases, and 1 with no value); Young's modulus 14% low and 20% (32 cases); index 7% high and 11% (18 cases); dielectric constant κ 4% high and 24% (8 cases, and 2 with no value); Tauc gap 22% low and 29% (27 cases). Over amorphous materials of all sorts, they were 1% high and 2% for 50 bond lengths, and 1% high and 13% for 53 coordination numbers. Between like materials the Tauc gap did no better than predicting no change. There were too few cases to judge dielectric constant κ. No formation energy or thermal conductivity was compared. The check didn't have our DFT code's relaxation, spectra and levels, so the errors with those are untested.", "properties": {"density": {"bar": "met", "least_change_taken_as_resolved": "10%"}, "Young's modulus": {"bar": "missed, with an error in a change of 20%, against a bar of 13% and 44% for predicting no change", "least_change_taken_as_resolved": "22%"}, "refractive index": {"bar": "missed, with an error in a change of 11%, against a bar of 3.5% and 22% for predicting no change", "least_change_taken_as_resolved": "13%"}, "mean bond length": {"bar": "missed, with an error in a change of 2.7% among films, against a bar of 2% and 22% for predicting no change", "least_change_taken_as_resolved": "4%"}, "mean coordination number": {"bar": "missed, with an error in a change of 13% (15% among films), against a bar of 10% and 69% for predicting no change", "least_change_taken_as_resolved": "17%"}}, "failed": {"Tauc gap, between like materials": "an error in a change of 29%, against a bar of 9% and 24% for predicting no change"}}, "atoms_in_the_cell": {"Sb": 60, "Se": 36, "Sn": 6}, "density_g_per_cm3": 5.84, "youngs_modulus_gpa": null, "mean_coordination": 2.941, "mean_bond_length_angstrom": 2.786, "formation_energy_ev_per_atom": -0.06, "refractive_index": 5.476, "bulk_modulus_gpa": null, "shear_modulus_gpa": null, "hse06_gap_between_levels_at_gamma_ev": 0.646, "failures": ["It gave no response to a field. The electrons didn't reach self-consistency."], "structure_from_the_learned_potential": {"cubic_cell_side_angstrom": 14.35, "positions_angstrom": {"Sb": [[3.977, 7.31, 9.698], [11.149, 1.893, 0.398], [0.347, 6.441, 6.256], [13.859, 12.685, 4.251], [8.902, 13.923, 8.971], [10.486, 4.975, 7.142], [13.085, 10.521, 6.032], [3.474, 9.981, 10.634], [9.382, 6.706, 12.355], [5.426, 2.44, 7.664], [8.411, 9.546, 5.946], [5.49, 10.716, 6.495], [13.317, 7.559, 11.137], [12.954, 13.997, 0.606], [11.041, 1.166, 10.396], [12.944, 8.253, 0.693], [10.899, 8.045, 9.611], [12.452, 10.204, 12.627], [13.593, 6.906, 3.5], [8.77, 12.458, 5.365], [4.372, 7.912, 6.956], [0.699, 5.839, 9.508], [3.995, 14.03, 9.1], [11.628, 10.848, 9.836], [6.957, 6.754, 6.48], [5.925, 12.933, 12.775], [2.757, 11.891, 7.011], [9.936, 5.546, 1.613], [4.206, 2.228, 3.646], [9.098, 11.73, 10.904], [7.735, 9.765, 9.233], [14.311, 11.814, 8.302], [5.977, 4.27, 5.348], [14.03, 10.957, 1.798], [9.314, 0.899, 12.726], [3.53, 9.807, 0.676], [1.307, 9.222, 6.262], [2.499, 12.531, 4.234], [7.326, 3.21, 9.702], [6.79, 3.94, 13.846], [8.444, 2.84, 4.694], [12.1, 6.023, 13.263], [6.687, 7.496, 10.707], [11.605, 1.557, 3.767], [10.879, 8.365, 4.278], [11.707, 1.129, 6.68], [10.733, 12.554, 13.422], [7.123, 9.154, 3.368], [12.966, 2.977, 12.786], [6.075, 0.96, 0.003], [6.004, 6.477, 3.087], [0.033, 1.196, 2.678], [0.117, 0.502, 12.646], [0.161, 3.458, 0.864], [13.317, 3.518, 9.334], [13.037, 3.749, 6.447], [1.685, 11.949, 14.287], [3.569, 0.438, 1.427], [2.668, 2.527, 14.053], [3.06, 5.564, 5.637]], "Se": [[5.57, 4.418, 11.405], [7.74, 6.618, 0.103], [3.499, 0.525, 5.527], [6.903, 0.654, 10.502], [8.221, 3.512, 1.932], [14.049, 14.24, 6.464], [10.665, 12.513, 7.139], [8.909, 2.223, 7.285], [3.36, 3.943, 8.237], [9.235, 6.29, 4.027], [11.721, 7.429, 7.214], [1.593, 9.921, 3.239], [9.014, 3.589, 12.53], [6.867, 13.068, 7.063], [1.577, 4.562, 11.715], [0.557, 11.097, 12.122], [5.352, 11.913, 0.843], [1.598, 0.711, 9.273], [12.738, 13.666, 11.028], [7.13, 0.695, 4.046], [4.933, 9.339, 12.767], [3.564, 13.405, 11.748], [1.559, 7.715, 14.189], [7.851, 6.047, 8.857], [10.964, 4.599, 9.674], [5.183, 10.805, 3.864], [1.933, 3.544, 3.937], [0.726, 9.287, 8.893], [5.55, 11.176, 9.523], [9.012, 12.043, 0.968], [12.417, 4.684, 2.98], [3.524, 7.238, 3.533], [3.913, 4.65, 0.717], [11.238, 13.375, 3.418], [10.536, 8.743, 1.669], [9.57, 9.264, 12.71]], "Sn": [[1.712, 5.922, 1.886], [3.458, 6.325, 12.761], [7.443, 9.882, 0.325], [1.526, 2.06, 6.831], [3.385, 2.657, 10.811], [8.462, 0.49, 1.678]]}}, "structure_relaxed_by_dft": {"cubic_cell_side_angstrom": 14.562, "positions_angstrom": {"Sb": [[4.064, 7.646, 9.984], [11.302, 2.0, 0.139], [0.238, 6.43, 6.626], [14.319, 12.865, 4.159], [8.955, 14.09, 8.827], [10.804, 5.135, 7.242], [13.363, 10.716, 5.879], [3.51, 10.37, 10.712], [9.502, 7.045, 12.652], [4.983, 2.377, 8.017], [9.02, 9.86, 5.565], [5.437, 10.676, 6.577], [13.615, 7.68, 11.354], [13.054, 14.278, 0.348], [11.007, 1.171, 10.315], [13.331, 8.137, 0.821], [11.176, 7.928, 9.842], [12.556, 10.409, 12.881], [13.99, 6.78, 3.419], [8.972, 12.743, 5.057], [4.261, 7.755, 7.136], [0.723, 5.989, 9.716], [4.031, 14.484, 9.657], [11.74, 10.766, 10.076], [7.098, 7.033, 6.937], [6.054, 13.313, 13.173], [2.832, 11.907, 6.751], [10.049, 5.681, 1.599], [4.07, 2.321, 3.731], [9.157, 11.869, 10.694], [7.585, 9.96, 9.129], [14.1, 11.719, 8.512], [6.175, 4.595, 5.794], [14.225, 10.863, 1.862], [9.415, 0.985, 12.764], [3.546, 9.973, 0.657], [1.385, 9.455, 6.172], [2.744, 12.708, 4.059], [7.137, 2.992, 9.866], [6.804, 3.849, 14.082], [8.596, 3.204, 4.917], [12.267, 6.162, 13.457], [6.802, 7.865, 10.943], [11.81, 1.352, 3.703], [11.208, 8.523, 4.206], [11.903, 1.095, 6.681], [10.977, 12.805, 13.467], [7.268, 8.963, 3.425], [13.225, 3.049, 12.822], [6.361, 1.01, 0.361], [5.938, 6.23, 3.356], [0.131, 1.156, 2.592], [14.524, 0.473, 12.531], [0.141, 3.445, 0.746], [13.585, 3.644, 9.538], [13.396, 3.87, 6.605], [1.557, 12.07, 0.05], [3.737, 0.512, 1.518], [2.734, 2.55, 14.292], [2.893, 5.354, 6.104]], "Se": [[5.479, 4.008, 11.635], [8.026, 6.781, 0.221], [3.599, 0.351, 5.456], [6.936, 0.485, 10.613], [8.244, 3.716, 1.999], [14.353, 14.378, 6.355], [10.823, 13.083, 6.934], [9.415, 2.413, 7.301], [3.326, 4.235, 8.722], [9.523, 6.452, 4.064], [11.9, 7.7, 7.401], [1.692, 9.9, 3.165], [9.001, 3.619, 12.682], [6.942, 12.914, 6.79], [1.609, 4.931, 12.198], [0.43, 11.474, 12.371], [5.434, 12.189, 0.931], [1.486, 0.489, 9.282], [12.756, 13.925, 10.93], [7.2, 1.109, 4.275], [4.828, 9.688, 12.891], [3.657, 13.911, 12.327], [1.832, 7.782, 14.531], [7.765, 6.088, 9.274], [11.225, 4.761, 9.804], [5.292, 10.524, 3.973], [1.568, 3.191, 3.881], [0.77, 9.436, 8.85], [5.585, 11.584, 9.65], [9.335, 12.409, 0.917], [12.752, 4.642, 2.933], [3.483, 7.046, 3.796], [3.956, 4.58, 0.847], [11.595, 13.391, 3.434], [10.911, 8.869, 1.642], [9.612, 9.599, 12.91]], "Sn": [[1.825, 5.88, 1.924], [3.716, 6.431, 13.086], [7.68, 10.348, 0.453], [1.602, 1.802, 6.873], [3.043, 2.774, 11.14], [8.782, 0.936, 2.068]]}}, "structure_as_vasp_had_left_it": {"cubic_cell_side_angstrom": 14.558, "positions_angstrom": {"Sb": [[4.095, 7.525, 9.969], [11.268, 1.979, 0.185], [0.28, 6.419, 6.524], [14.263, 12.881, 4.205], [8.926, 14.099, 8.858], [10.788, 5.177, 7.212], [13.326, 10.727, 5.941], [3.519, 10.236, 10.772], [9.527, 7.007, 12.605], [5.132, 2.353, 7.933], [8.981, 9.925, 5.516], [5.435, 10.713, 6.617], [13.645, 7.699, 11.336], [13.037, 14.254, 0.4], [11.006, 1.198, 10.339], [13.422, 8.118, 0.806], [11.192, 7.957, 9.819], [12.551, 10.38, 12.882], [13.975, 6.788, 3.466], [8.945, 12.834, 5.1], [4.276, 7.791, 7.127], [0.757, 5.962, 9.742], [4.149, 14.438, 9.538], [11.761, 10.798, 10.074], [7.115, 7.092, 6.866], [6.065, 13.322, 13.139], [2.803, 11.907, 6.797], [10.116, 5.752, 1.604], [4.086, 2.333, 3.758], [9.15, 11.854, 10.71], [7.601, 9.923, 9.105], [14.159, 11.736, 8.55], [6.178, 4.652, 5.707], [14.194, 10.868, 1.868], [9.397, 0.972, 12.78], [3.569, 9.994, 0.683], [1.356, 9.444, 6.181], [2.687, 12.733, 4.104], [7.196, 3.045, 9.87], [6.826, 3.919, 14.093], [8.591, 3.213, 4.884], [12.296, 6.165, 13.442], [6.846, 7.787, 10.896], [11.745, 1.344, 3.727], [11.212, 8.573, 4.211], [11.878, 1.116, 6.711], [10.95, 12.772, 13.485], [7.237, 9.06, 3.363], [13.165, 3.043, 12.829], [6.316, 1.036, 0.331], [5.971, 6.292, 3.265], [0.08, 1.156, 2.625], [14.51, 0.478, 12.583], [0.097, 3.443, 0.76], [13.552, 3.659, 9.528], [13.378, 3.869, 6.595], [1.551, 12.074, 0.05], [3.736, 0.479, 1.562], [2.681, 2.468, 14.282], [2.95, 5.397, 6.003]], "Se": [[5.546, 4.135, 11.604], [8.031, 6.771, 0.181], [3.548, 0.417, 5.526], [6.901, 0.521, 10.66], [8.241, 3.739, 1.996], [14.308, 14.371, 6.418], [10.785, 13.083, 6.991], [9.373, 2.444, 7.292], [3.3, 4.067, 8.577], [9.548, 6.475, 4.09], [11.918, 7.721, 7.369], [1.684, 9.953, 3.2], [9.042, 3.622, 12.721], [6.904, 12.971, 6.898], [1.584, 4.807, 12.117], [0.427, 11.466, 12.368], [5.4, 12.155, 0.907], [1.591, 0.534, 9.323], [12.769, 13.945, 10.932], [7.147, 1.124, 4.283], [4.833, 9.514, 12.947], [3.681, 13.814, 12.207], [1.799, 7.707, 0.033], [7.813, 6.062, 9.172], [11.208, 4.796, 9.784], [5.269, 10.601, 3.994], [1.583, 3.235, 3.91], [0.79, 9.411, 8.87], [5.576, 11.489, 9.707], [9.311, 12.361, 0.926], [12.73, 4.653, 2.9], [3.51, 7.094, 3.749], [3.92, 4.514, 0.815], [11.508, 13.367, 3.485], [10.916, 8.714, 1.603], [9.627, 9.567, 12.857]], "Sn": [[1.812, 5.796, 1.992], [3.645, 6.374, 13.092], [7.646, 10.32, 0.371], [1.532, 1.861, 6.924], [3.177, 2.733, 11.096], [8.716, 0.961, 2.057]]}}, "notes_on_the_results": {"why_null": "Values of youngs_modulus_gpa, bulk_modulus_gpa and shear_modulus_gpa that aren't known to be sound are left out."}, "run_times": ["melt and quench on a learned NEP in LAMMPS, and an anneal on PET-MAD-S 1.6, 6 runs (98 to 102 atoms): 827 to 1,323 s each on 4 vCPUs (AMD EPYC, Intel Xeon).", "r²SCAN+rVV10 relaxation in our DFT code, 6 runs (98 to 102 atoms): 112 to 258 s each on 8 vCPUs (AMD EPYC).", "r²SCAN optical spectrum and HSE06 levels in our DFT code, 6 runs (98 to 102 atoms): 121 to 317 s each on 16 vCPUs (AMD EPYC, Intel Xeon)."]}